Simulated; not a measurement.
{"formula": "C7H7NO4S", "space_group": "P2_1/c", "property": "Bader charges", "method": {"name": "r²SCAN+rVV10, with Bader's analysis of the density", "program": "our DFT code", "known_error": "In our tests on over 100 crystals, our DFT code's and VASP's mean charges of an element differed by 0.01 e in the median, and by about 0.3 e at most, in perchlorates, where our DFT code's match a calculation with all the electrons."}, "notes": ["Sites are numbered by element in the order of the structure's list, and are given only where an element's atoms differ by 0.05 e or more.", "A Bader charge is not an oxidation state: in a salt it's usually smaller, and in an alloy it also counts how the atoms share the space.", "Our own script averages the atoms' charges, and gives any maximum of the density on a bond between two like atoms of a non-metal or metalloid to those atoms.", "The remaining notes are on the crystal's structure and ground state.", "In a crystal of molecules, the gap in r²SCAN+rVV10 was typically 35 to 45% narrower than by G₀W₀ in our tests."], "values": {"mean_charges_e": {"C": -0.02, "H": 0.12, "O": -0.93, "N": 0.37, "S": 2.64}, "charges_of_unlike_sites_e": {"C1": 0.03, "C2": 0.03, "C3": 0.2, "C4": -0.22, "C5": 0.02, "C6": 0.01, "C7": -0.21, "O1": -1.37, "O2": -0.46, "O3": -0.5, "O4": -1.38}, "mean_basin_volumes_Å3": {"C": 10.3, "H": 5.7, "O": 16.8, "N": 7.0, "S": 6.8}}, "structure": {"cell": {"a": 6.177, "b": 7.755, "c": 16.218, "beta": 90.74}, "sites": [["C", "4e", 0.0855, 0.1993, 0.3914], ["C", "4e", 0.0944, 0.7456, 0.4527], ["C", "4e", 0.1134, 0.1919, 0.0286], ["C", "4e", 0.1234, 0.6449, 0.0904], ["C", "4e", 0.2065, 0.2179, 0.952], ["C", "4e", 0.2145, 0.6708, 0.0134], ["C", "4e", 0.3535, 0.7106, 0.2352], ["H", "4e", 0.1518, 0.1773, 0.3307], ["H", "4e", 0.1597, 0.7233, 0.3923], ["H", "4e", 0.2069, 0.7257, 0.7563], ["H", "4e", 0.3679, 0.1706, 0.9406], ["H", "4e", 0.3758, 0.6251, 0.0002], ["H", "4e", 0.4544, 0.6984, 0.7019], ["H", "4e", 0.4436, 0.6525, 0.2865], ["O", "4e", 0.1417, 0.0779, 0.7118], ["O", "4e", 0.1448, 0.0557, 0.1547], ["O", "4e", 0.4327, 0.078, 0.0807], ["O", "4e", 0.4732, 0.0266, 0.6301], ["N", "4e", 0.2388, 0.1022, 0.0927], ["S", "4e", 0.2802, 0.5407, 0.1684]], "relaxed_in": "r²SCAN+rVV10", "starting_structure": "a measured one from the Crystallography Open Database"}, "ground_state": {"method": "r²SCAN+rVV10", "program": "our DFT code", "energy_above_hull_meV_per_atom": 403, "magnetic_order": "none"}, "notes_on_the_results": {"notes": ["The remaining notes are on the crystal's structure and ground state.", "Its volume ends 8% smaller than in the measured structure from which it began. The calculation leaves out thermal and zero-point expansion."]}, "run_times": {"this_property": ["Our DFT code, r²SCAN+rVV10 single point with Bader charges (80 atoms, 48 k-points): 35 s on 16 vCPUs (AMD EPYC)."]}}